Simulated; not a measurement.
{"formula": "SrZn2AsN", "space_group": "Cmcm", "property": "Bader charges", "method": {"name": "r²SCAN, with Bader's analysis of the density", "program": "our DFT code", "known_error": "In our tests on over 100 crystals, our DFT code's and VASP's mean charges of an element differed by 0.01 e in the median, and by about 0.3 e at most, in perchlorates, where our DFT code's match a calculation with all the electrons."}, "notes": ["A Bader charge is not an oxidation state: in a salt it's usually smaller, and in an alloy it also counts how the atoms share the space.", "Our own script averages the atoms' charges, and gives any maximum of the density on a bond between two like atoms of a non-metal or metalloid to those atoms."], "caution": "The crystal's structure or ground state is in some doubt; see the notes after the results.", "values": {"mean_charges_e": {"Sr": 1.48, "Zn": 0.69, "As": -1.16, "N": -1.71}, "mean_basin_volumes_Å3": {"Sr": 17.5, "Zn": 13.6, "As": 26.8, "N": 16.2}}, "structure": {"cell": {"a": 3.914, "b": 12.278, "c": 7.298}, "sites": [["Sr", "4c", 0, 0.4609, 0.25], ["Zn", "8f", 0, 0.1503, 0.0591], ["As", "4c", 0, 0.7319, 0.25], ["N", "4a", 0, 0, 0]], "relaxed_in": "r²SCAN", "starting_structure": "a calculated one from the Alexandria database"}, "ground_state": {"method": "r²SCAN", "program": "our DFT code", "energy_above_hull_meV_per_atom": 48, "magnetic_order": "none"}, "notes_on_the_results": {"notes": ["The remaining notes are on the crystal's structure and ground state.", "In r²SCAN, a gap as narrow as this crystal's is often half the real one, or less."]}, "run_times": {"this_property": ["Our DFT code, r²SCAN single point with Bader charges (10 atoms, 240 k-points): 19 s on 4 vCPUs (AMD EPYC)."]}}